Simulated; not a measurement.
{"series": "Guests making the same hops into vacancies of amorphous Ru₈₀P₂₀, in which only the guest changes", "guest": "Na", "host": "amorphous Ru₈₀P₂₀", "what": "One Na atom on a site of Ru, hopping into a vacancy of that site's element beside it. A real glass needn't diffuse by vacancies, which can close up, above all when it's warm.", "method": "Plane-wave PAW DFT in our DFT code, in neutral cells at the host's own lattice, with a Gaussian smearing of 0.1 eV and no vibrational terms. r²SCAN relaxed the atoms to about 0.025 eV/Å, and ran climbing-image elastic bands to 0.06, at the one k-point (¼, ¼, ¼) and without the program's default test that a top has only one unstable direction. Its energies are single points with a search for lower electronic states, on a shifted 2×2×2 mesh, with a smooth cutoff centred on 510 eV, and are extrapolated to no smearing. PBEsol and RPBE have the same structures, scaled to the host's volume in that functional, with no relaxation or search of their own, so a very low barrier can come out negative. They start from r²SCAN's state, or for a foreign guest from V to Ni afresh, with a moment on it.", "search": "The learned potential PET-MAD-S 1.6 tried 96 random vacancies, each with up to three of its nearest like atoms. 89 stayed open at both ends of a hop with a barrier, and each took its easiest such hop. r²SCAN ran 12 of them for the host's own atom, and these are among those that it confirmed. So they aren't a fair sample of all its sites, and probably favour that atom over a guest. A guest starts from that atom's band. The potential also relaxed three bowed paths for it, and r²SCAN ran the lowest that went another way, if that was about as low. Other neighbours' hops, and the vacancy's way back round the guest, weren't tried.", "definitions": "The substitution energy is that of exchanging a host atom for the guest, with both elements as reservoirs. It and the binding count from any lower state to which the host relaxed once its atom was put back (host_settled_by_eV). A vacancy's formation energy is against its own element too. The binding is positive where the guest makes the vacancy cheaper to form. The barrier is the path's top over its start. The activation over the host's own atom is the guest's barrier, less that atom's on the same hop and less the binding. An element's reference is its crystal, relaxed in each functional: body-centred cubic Na; hexagonal close-packed Ru. A rate is (kT/h) exp(−barrier/kT), with that prefactor assumed, for a guest that is already at the start. It ignores the hop back, and so is no rate of diffusion. Neighbours lie within 0.45 Å of the sum of the two covalent radii. Charges and volumes are Bader's, and are null where the program warned of unstable basins at or beside the guest, and for Be, whose charges proved erratic. Moments are Hirshfeld's, and in a host that is otherwise no magnet a small one on the cell alone may be an artefact. atoms_near lists those within 3.6 Å of the guest, by their x, y and z from it in Å. band is at the one k-point, and gives each image's distance of the guest from its start in Å, and its energy in eV. Of the other bands, an unfinished one was usually stopped as too high, so its top is no saddle, and one to no well ends under 0.05 eV below its top. band's_warnings are the program's own codes. estimated_change_at_a_relaxed_volume_eV comes from the pressures and the bulk modulus, and isn't included in any value.", "lab_check": "This missed its check. In 16 cases in Pd–Cu–Si and Fe–Ni–B glasses, changes between guests in the main method's mean activation over the host's own atom were set against those in measured activation energies of diffusion (as tabulated by Faupel et al., Rev. Mod. Phys., 2003). They were off by a mean of 0.92 eV, or 105% of their measured size, and 20 of the 45 over 0.3 eV had the right sign. No barrier, binding, substitution energy or vacancy's energy was checked by itself.", "known_errors": "Sites differ, and one guest's barriers in one host scatter by a median 60% of their mean. A missed path leaves a barrier too high. Twice as many bowed paths from another seed moved 48 barriers by a mean of 0.000 eV (0.0% of their mean size). Going from the one k-point to the mesh moved 1309 barriers of voids and vacancies by a mean of 0.05 eV (5% of their mean size), and a 3×3×3 mesh then moved 16 voids' barriers by a mean of 0.02 eV (1% of their mean size). VASP's r²SCAN, on the same structures, differed from 23 barriers by a mean of 0.005 eV (0.5% of their mean size). The test of a top's order left 13 voids' barriers unchanged, 12 of them in metallic glasses. Three more, in trial cells of nitrides, gave no comparison, as the repeat found a lower start. No larger cell was tried.", "the_host": {"cells": "3 periodic cells with no surface, chosen from four or five for a low energy and no strong Bragg peak, though so small a cell can be partly ordered or demixed. Learned potentials quenched them from the melt (NEP89, under 1 GPa, at about 2 and 40 K/ps). The learned PET-MAD-S 1.6 annealed each briefly and kept whichever of 500 or more local disturbances, swaps of unlike atoms among them, lowered it, and r²SCAN relaxed it to about zero stress. Such a glass can still settle further, and a deposited film can be more porous, less pure or crystalline.", "atoms_in_a_cell": {"P": 20, "Ru": 80}, "in_r²SCAN_without_spin": {"density_g_cm3": 10.66, "one_cell's_rough_bulk_modulus_GPa": 290, "states_at_the_Fermi_level_per_eV_and_atom": 0.82, "mean_Bader_charges_e": {"P": -0.18, "Ru": 0.04}}}, "over_the_hops": {"on_Ru_sites": {"substitution_energy_eV": {"count": 4, "mean": {"r²SCAN": 1.5, "PBEsol": 1.84, "RPBE": 1.7}, "r²SCAN's_range": [0.81, 1.94], "r²SCAN's_standard_error": 0.24, "methods'_agreement_beyond_0.05_eV": {"on_each_member's_sign": {"agree": 4, "disagree": 0}, "on_each_pair's_order": {"agree": 6, "disagree": 0}}}, "binding_to_the_vacancy_eV": {"count": 2, "mean": {"r²SCAN": 0.38, "PBEsol": 0.43, "RPBE": 0.4}, "r²SCAN's_range": [0.33, 0.44], "r²SCAN's_standard_error": 0.05, "methods'_agreement_beyond_0.05_eV": {"on_each_member's_sign": {"agree": 2, "disagree": 0}, "on_each_pair's_order": {"agree": 1, "disagree": 0}}}, "barrier_eV": {"count": 1, "mean": {"r²SCAN": 0.26, "PBEsol": 0.22, "RPBE": 0.21}, "methods'_agreement_beyond_0.05_eV": {"on_each_member's_sign": {"agree": 1, "disagree": 0}}}, "activation_over_the_host's_own_atom_eV": {"count": 1, "mean": {"PBEsol": -2.04, "RPBE": -1.81}, "methods'_agreement_beyond_0.05_eV": {"on_each_member's_sign": {"agree": 1, "disagree": 0}}}}}, "hops": [{"hop": 1, "cell": 1, "between_sites_of": "Ru", "barrier_eV": {"r²SCAN": 0.26, "PBEsol": 0.22, "RPBE": 0.21}, "end_over_start_eV": {"r²SCAN": 0.15, "PBEsol": 0.1, "RPBE": 0.11}, "substitution_energy_eV": {"r²SCAN": 1.73, "PBEsol": 2.06, "RPBE": 1.93}, "binding_to_the_vacancy_eV": {"r²SCAN": 0.44, "PBEsol": 0.47, "RPBE": 0.45}, "activation_over_the_host's_own_atom_eV": {"PBEsol": -2.04, "RPBE": -1.81}, "barrier_of_the_host's_own_atom_eV": {"PBEsol": 1.78, "RPBE": 1.57}, "vacancy's_formation_energy_with_no_guest_eV": {"r²SCAN": 1.56, "PBEsol": 1.79, "RPBE": 1.5}, "log10_of_the_hop's_rate_per_s": {"100 °C": {"r²SCAN": 9.4, "PBEsol": 9.9, "RPBE": 10.1, "spread": 0.7}, "400 °C": {"r²SCAN": 11.2, "PBEsol": 11.5, "RPBE": 11.6, "spread": 0.4}}, "in_r²SCAN": {"with_no_vacancy": {"distance_from_the_site_Å": 0.2, "neighbours": {"P": {"count": 1, "shortest_Å": 2.55, "mean_Å": 2.55}, "Ru": {"count": 11, "shortest_Å": 2.64, "mean_Å": 2.82}}, "charge_e": 0.74, "volume_Å³": 6.4, "moment_μB": 0.0}, "at_the_start": {"neighbours": {"P": {"count": 1, "shortest_Å": 2.62, "mean_Å": 2.62}, "Ru": {"count": 11, "shortest_Å": 2.59, "mean_Å": 2.91}}, "charge_e": 0.75, "volume_Å³": 6.7, "moment_μB": 0.0, "atoms_near": "Ru -0.97 1.77 -1.62; Ru 1.28 0.21 2.25; P 0.49 -1.88 -1.76; Ru -1.97 1.52 0.85; Ru 1.71 -2.03 0.31; Ru 2.84 0.61 -0.10; Ru -1.47 -0.76 -2.40; Ru -0.78 -2.69 0.83; Ru 1.34 1.56 -2.23; Ru -2.83 -1.09 0.15; Ru -1.49 -0.35 2.70; P -0.22 1.89 2.59; Ru 2.65 -0.99 -2.17"}, "at_the_top": {"neighbours": {"P": {"count": 3, "shortest_Å": 2.76, "mean_Å": 3.01}, "Ru": {"count": 11, "shortest_Å": 2.53, "mean_Å": 3.04}}, "charge_e": 0.76, "volume_Å³": 7.1, "moment_μB": 0.0, "atoms_near": "Ru -1.52 0.78 -1.87; Ru 0.76 -1.06 2.23; Ru 2.53 -0.63 -0.18; Ru -2.54 0.30 0.74; P -0.74 0.65 2.58; Ru 1.18 0.37 -2.50; P 0.01 -2.59 -1.71; P 0.70 3.07 0.30; Ru 1.29 -2.93 0.26; Ru 2.50 0.98 1.94; Ru 2.58 2.02 -0.49; Ru -1.75 2.83 -0.05; Ru 0.35 2.92 -1.99; Ru -2.02 -1.69 -2.40"}, "moving_most_across_the_top": "the guest", "at_the_end": {"neighbours": {"P": {"count": 2, "shortest_Å": 2.61, "mean_Å": 2.62}, "Ru": {"count": 10, "shortest_Å": 2.59, "mean_Å": 2.85}}, "charge_e": 0.75, "volume_Å³": 6.6, "moment_μB": 0.0}, "jump_Å": 2.03, "neighbours_left_behind": 7, "other_atoms_that_moved_over_1_Å": [], "band": [[0.0, 0.0], [0.2, 0.06], [0.6, 0.14], [1.3, 0.29], [1.9, 0.21], [2.0, 0.22], [2.1, 0.1], [2.1, 0.16], [2.0, 0.18]], "band's_warnings": ["neb_end_point"], "moved_with_spin": false, "rise_in_the_cell's_pressure_from_start_to_top_GPa": 0.29, "estimated_change_at_a_relaxed_volume_eV": {"barrier": 0.0}}}, {"hop": 2, "cell": 1, "between_sites_of": "Ru", "no_barrier": "From both sites the guest relaxed to within 1 Å of one place, so it makes no hop between them.", "no_binding": "The guest's places with and without the vacancy are 1.6 Å apart, so the difference between two sites might count as binding.", "doubts": ["At the start, the guest lies over 1 Å from its place in the hop of the host's own atom."], "substitution_energy_eV": {"r²SCAN": 1.53, "PBEsol": 1.88, "RPBE": 1.69}, "barrier_of_the_host's_own_atom_eV": {"r²SCAN": 0.57, "PBEsol": 0.5, "RPBE": 0.5}, "vacancy's_formation_energy_with_no_guest_eV": {"r²SCAN": 1.53, "PBEsol": 1.74, "RPBE": 1.46}, "in_r²SCAN": {"with_no_vacancy": {"distance_from_the_site_Å": 0.2, "neighbours": {"P": {"count": 1, "shortest_Å": 3.09, "mean_Å": 3.09}, "Ru": {"count": 12, "shortest_Å": 2.66, "mean_Å": 2.91}}, "charge_e": 0.75, "volume_Å³": 6.8, "moment_μB": 0.0}, "at_the_start": {"neighbours": {"P": {"count": 1, "shortest_Å": 2.6, "mean_Å": 2.6}, "Ru": {"count": 13, "shortest_Å": 2.68, "mean_Å": 3.14}}, "charge_e": 0.78, "volume_Å³": 7.5, "moment_μB": 0.0, "cell's_moment_μB": 0.7, "atoms_near": "P -0.01 -0.06 -2.60; Ru 0.18 0.62 2.60; Ru -0.75 -1.86 2.02; Ru -1.32 1.77 -1.86; Ru 0.40 2.90 0.02; Ru 0.23 -2.23 -1.93; Ru 2.15 -0.97 1.81; Ru -2.08 -2.20 -0.31; Ru 1.47 1.74 -2.15; P 0.01 -3.21 0.25; Ru 3.40 0.01 -0.36; Ru 2.53 1.71 1.58; Ru 2.26 -2.62 -0.28; Ru -1.70 2.40 1.95; Ru -3.12 -0.11 -1.65"}}}, {"hop": 3, "cell": 2, "between_sites_of": "Ru", "no_barrier": "From both sites the guest relaxed to within 1 Å of one place, so it makes no hop between them.", "substitution_energy_eV": {"r²SCAN": 0.81, "PBEsol": 1.18, "RPBE": 1.05}, "binding_to_the_vacancy_eV": {"r²SCAN": 0.33, "PBEsol": 0.39, "RPBE": 0.36}, "barrier_of_the_host's_own_atom_eV": {"r²SCAN": 0.67, "PBEsol": 0.65, "RPBE": 0.62}, "vacancy's_formation_energy_with_no_guest_eV": {"r²SCAN": 1.16, "PBEsol": 1.36, "RPBE": 1.12}, "in_r²SCAN": {"with_no_vacancy": {"distance_from_the_site_Å": 0.3, "neighbours": {"P": {"count": 2, "shortest_Å": 2.58, "mean_Å": 2.73}, "Ru": {"count": 12, "shortest_Å": 2.69, "mean_Å": 2.92}}, "charge_e": 0.77, "volume_Å³": 6.7, "moment_μB": 0.0}, "at_the_start": {"neighbours": {"P": {"count": 2, "shortest_Å": 2.62, "mean_Å": 2.76}, "Ru": {"count": 12, "shortest_Å": 2.76, "mean_Å": 3.01}}, "charge_e": 0.77, "volume_Å³": 7.1, "moment_μB": 0.0, "atoms_near": "P 0.99 2.40 0.35; Ru -2.30 1.21 -0.92; Ru 2.73 0.06 0.42; Ru -0.29 -2.50 -1.25; Ru 1.22 -2.19 1.34; Ru -1.09 -0.44 -2.59; Ru -1.62 -2.05 1.14; P -2.53 -1.17 -0.81; Ru 0.97 1.31 2.43; Ru -1.12 2.72 1.11; Ru -0.42 2.03 -2.39; Ru -0.75 -0.77 3.13; Ru -2.90 0.65 1.56; Ru 2.10 2.19 -1.54"}}}, {"hop": 4, "cell": 3, "between_sites_of": "Ru", "no_barrier": "From both sites the guest relaxed to within 1 Å of one place, so it makes no hop between them.", "no_binding": "The guest's places with and without the vacancy are 2.4 Å apart, so the difference between two sites would count as binding.", "doubts": ["At the start, the guest lies over 1 Å from its place in the hop of the host's own atom."], "substitution_energy_eV": {"r²SCAN": 1.94, "PBEsol": 2.24, "RPBE": 2.11}, "barrier_of_the_host's_own_atom_eV": {"r²SCAN": 1.0, "PBEsol": 0.92, "RPBE": 0.97}, "vacancy's_formation_energy_with_no_guest_eV": {"r²SCAN": 1.51, "PBEsol": 1.84, "RPBE": 1.46}, "in_r²SCAN": {"with_no_vacancy": {"distance_from_the_site_Å": 0.2, "neighbours": {"P": {"count": 2, "shortest_Å": 2.57, "mean_Å": 2.77}, "Ru": {"count": 11, "shortest_Å": 2.6, "mean_Å": 2.83}}, "charge_e": 0.75, "volume_Å³": 6.3, "moment_μB": 0.0}, "at_the_start": {"neighbours": {"P": {"count": 3, "shortest_Å": 2.82, "mean_Å": 2.98}, "Ru": {"count": 12, "shortest_Å": 2.58, "mean_Å": 2.93}}, "charge_e": 0.76, "volume_Å³": 6.6, "moment_μB": 0.0}}}], "run_times": ["r²SCAN relaxations and elastic bands in our DFT code, for a hop into a vacancy, 4 runs (99 atoms): 25 to 40 s each on one H200.", "searches for lower electronic states, and single points in r²SCAN, PBEsol and RPBE, in our DFT code, 6 runs (99 to 100 atoms): 35 to 132 s each on one H200.", "a search for paths on the learned potential PET-MAD-S 1.6, 4 runs (99 atoms): 60 to 819 s each on 4 vCPUs (AMD EPYC, Intel Xeon).", "r²SCAN relaxations and elastic bands in our DFT code, for a hop into a vacancy, 4 runs (99 atoms): 16 to 43 s each on one H100.", "searches for lower electronic states, and single points in r²SCAN, PBEsol and RPBE, in our DFT code, 9 runs (99 to 100 atoms): 33 to 87 s each on one H100.", "r²SCAN relaxations in our DFT code, of a guest on the host's site, 4 runs (100 atoms): 136 to 251 s each on 8 vCPUs (AMD EPYC, Intel Xeon).", "r²SCAN relaxation of an element's crystal in our DFT code, 2 runs (1 to 2 atoms): 8 to 12 s each on 8 vCPUs (AMD EPYC).", "PBEsol relaxation of an element's crystal in our DFT code, 2 runs (1 to 2 atoms): 6 to 9 s each on 8 vCPUs (AMD EPYC).", "RPBE relaxation of an element's crystal in our DFT code, 2 runs (1 to 2 atoms): 7 to 8 s each on 8 vCPUs (AMD EPYC)."]}